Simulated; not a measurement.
{"formula": "ScZn2Al", "space_group": "Ama2", "property": "optical response and colour of a metal", "method": {"name": "r²SCAN", "program": "dft", "known_error": "In our tests on 21 metals, its reflectance near 633 nm missed the measured one by 4 percentage points in the median, but by 19 to 28 in copper, TiN and AuAl₂, and in an earlier test by 38 in VN."}, "notes": ["The spectrum is that of independent particles, without local fields or spin–orbit coupling. The free electrons' damping isn't calculated, but taken as 0.1 eV. The transitions between bands are smeared by 0.1 eV, and their lifetimes, which would smooth peaks and dips, are left out.", "A reflectance is a flat surface's at normal incidence, and the colour is that of its mirror reflection in daylight. They and ε are means over polarisations. The film is free-standing and has that mean ε, and the sunlight is AM1.5G. The sphere is far smaller than the wavelength, and a value for a range is a mean over photon energy.", "The lowest plasmon is taken as the first energy at which ε₁ rises through zero with an ε₂ under 2, or under 5 if that zero is sharp. The strongest peak of energy loss can lie far higher. Over 8 eV ε₁ often grazes zero, so the plasmon can be many eV wide, and another zero could have counted. Its energy hasn't been tested against measurement."], "structure": {"cell": {"a": 4.448, "b": 10.031, "c": 5.874}, "sites": [["Sc", "4b", 0.25, 0.1623, 0], ["Zn", "4b", 0.25, 0.166, 0.4968], ["Zn", "4b", 0.25, 0.4188, 0.7636], ["Al", "4b", 0.25, 0.4175, 0.2318]], "relaxed_in": "r²SCAN", "starting_structure": "a calculated one from the Open Quantum Materials Database"}, "values": {"unscreened_plasma_energy_of_free_electrons_eV": 4.76, "least_unscreened_plasma_energy_over_polarisations_eV": 4.5, "polarisation_of_plasmon_and_onset": "none, as they are those of the mean ε", "lowest_plasmon_eV": 14.22, "interband_onset_eV": null, "reflectance_percent": {"450 nm": 56, "550 nm": 58, "633 nm": 60, "650 nm": 60}, "permittivity_at_633_nm": {"ε1": -5.7, "ε2": 21}, "interband_ε2": {"0.5 eV": 50, "0.75 eV": 51, "1 eV": 38, "1.25 eV": 32, "1.5 eV": 30, "2 eV": 20, "3 eV": 12, "5 eV": 11}, "plasmonic_quality_−ε1/ε2_at_633_nm": 0.27, "colour_CIELAB": {"L*": 81, "a*": 0, "b*": 2, "C*": 2}, "sunlight_absorbed_by_an_opaque_piece_percent": 38, "daylight_through_a_10_nm_film_percent": 23, "width_of_hyperbolic_range_eV": 0.0, "absorption_of_a_small_sphere_in_water_um2_per_um3": {"400 to 700 nm": 16, "700 to 1350 nm": 4.7}, "mean_interband_ε2_from_800_to_2500_nm": 40}, "ground_state": {"method": "r²SCAN", "program": "dft", "energy_above_hull_meV_per_atom": 49, "magnetic_order": "none"}, "notes_on_the_results": {"notes": ["The free electrons' plasma energy is 4.76 eV (5.0 along a, 4.8 along b and 4.5 along c). With the transitions between bands, the lowest plasmon lies at 14.22 eV, where the mean ε₁ rises through zero and ε₂, with the free electrons' part, is 0.30.", "The mean ε₂ of the transitions between bands is already over 1 at 0.3 eV, the lowest energy that is looked at, so no onset is given. A clear window, in which it stays under 1 just above the plasmon, is looked for only where the plasmon lies under 5 eV.", "At 633 nm, by axis, ε is 4.2 + 18i along a, −9.5 + 24i along b and −12 + 22i along c. Depending on the polarisation, it reflects 48% along a, 65% along b and 67% along c, a contrast of 19 points.", "The absorption of a small sphere of it in water has no strong, clear peak between 0.5 and 5 eV, but rises to 47 μm² per μm³ by 5 eV. The sphere's plasmon needs ε₁ near −3.5 and a small ε₂.", "From 1.69 eV to 2.53 eV, ε₁ is negative for one polarisation and positive for another, and that is the widest of several such stretches. But to count as hyperbolic it has to be larger in size than ε₂ in both, and no such range is 0.05 eV wide. Within that stretch it comes nearest at 2.08 eV, where ε is 5.7 + 19i along a, −9.8 + 21i along b and −9.6 + 19i along c."]}, "run_times": {"this_property": ["r²SCAN single point with independent-particle optics (8 atoms, 420 k-points, 210-point k-mesh for the optics, 90 bands, k·p interpolation between the k-points): 95 s on 4 vCPUs (Intel Xeon)."]}}